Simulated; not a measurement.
{"material": "amorphous SiO₂/largely crystalline HfO₂ with an oxide layer of 75% Ca and 25% Mg", "family": "dipole layers between amorphous silica and largely crystalline hafnia", "design": {"dopant": "Ca", "codopant": "Mg", "share": 25}, "added_cations_1e14_per_cm2": {"Ca": 5.44, "Mg": 1.81}, "method": "Learned potentials made this structure. NEP89 quenched the two films, and PET-MAD relaxed them, and then, with every mass set to 25 u, melted the middle of the stack at 5000 K, held it at 3200 K for 4.5 ps, cooled it to 1400 K in 9 ps and then to 100 K, and relaxed it. r²SCAN at 500 eV (PAW, Γ point, dipole correction) then relaxed it for up to 12 steps, towards 0.12 eV/Å. Atoms tagged 0 stayed where the potentials put them, and those tagged 2 moved as one body. The undoped stacks' and crystalline oxides' values were calculated beforehand in the DFT code, with the same PAW files. A threshold shift is the vacuum step of a blank, which is the same stack with a layer of HfO₂, less this stack's.", "check_against_measurements": "This method missed its check: for six elements, differences between mean shifts were 0.32 V off, where 0.25 was allowed and predicting no change gives 0.44. That supports a large change's direction, and not its size. The other quantities are unchecked. No measured shift was compared for Ca.", "limits": "There is no silicon channel, gate metal or fixed charge, and the layer was put at the interface by hand. The potentials have no explicit long-range electrostatics. PET-MAD's energies favour large dipoles more than r²SCAN's do, so it probably exaggerates differences between layers. The slab's free faces can set its gap. The melt's height is fixed by an assumed volume for each oxide, which the added thickness mostly repeats.", "note": "This is one small glass. Its step scatters from glass to glass by 0.6 to 1.2 V, depending on the layer, so only the mean of many is a prediction. A state's shares are as the DFT code divides it among the atoms, and another division would give other shares.", "zero_of_the_shifts": "The blank only adds HfO₂ to HfO₂, which should shift nothing, yet its vacuum step lies 0.26 ± 0.05 V from that of the stack with no layer, for an unknown cause. So the zero of these shifts is unsure by about that much, and those from the blank were mostly more negative than the measured ones.", "threshold_shift_of_all_cells_V": {"mean": -0.756, "standard_error": 0.079, "cells": 127, "mean_from_the_stack_with_no_layer": -0.495}, "r2SCAN": {"vacuum_step_hafnia_less_silica_eV": 0.362, "slab_gap_eV": 3.66, "highest_filled_state_shares": {"Si": 0.0, "O": 0.93, "Hf": 0.04, "Ca": 0.02, "Mg": 0.01}, "lowest_empty_state_shares": {"Si": 0.19, "O": 0.66, "Hf": 0.02, "Ca": 0.12, "Mg": 0.02}, "threshold_shift_V": -2.195, "largest_force_left_eV_per_angstrom": 1.149, "dopants": {"Ca": {"effective_coordination_number": 4.88, "oxygen_bond_angstrom": 2.347, "share_of_its_oxygens_on_Si": 0.54, "share_of_its_oxygens_on_Hf": 0.46}, "Mg": {"effective_coordination_number": 3.9, "oxygen_bond_angstrom": 2.007, "share_of_its_oxygens_on_Si": 0.43, "share_of_its_oxygens_on_Hf": 0.43}}, "Si_O_Si_bridges": 45, "oxygens_on_one_Si": 7, "O_O_bonds": 0}, "structure_from_the_learned_potentials": {"cell_angstrom": [10.5, 10.5, 29.0], "elements": "Si O O O O Si O Si O O O O O O O O Si O O O O Si Si O Si Si Si Si O O O O O O O O O Si O O O Si Si O O O Si O Si Si Si Si O O Si O O O O O O O Si Si O O Si Si O Si O O Hf O O O Hf O O Hf O Hf Hf Hf O O O Hf Hf Hf O O O O O O O O O O O Hf O Hf Hf O O O Hf Hf O Hf O Hf O O O O O Hf Hf O O O O O Hf O O O O Hf Hf O Hf O O O O O O O Hf Hf Ca O O Mg O O Ca Ca O O Ca O Mg O Ca Ca", "tags": "1111100110011010000000000111011101111111110010011001101101101011000000012121111111212112121212121221222211211111112122222122211122122111222212221111111111111111", "positions_angstrom": [[1.62, 8.628, 13.449], [4.676, 5.791, 11.686], [8.044, 2.409, 15.97], [1.862, 7.37, 12.41], [4.149, 10.189, 10.821], [8.188, 0.898, 7.084], [1.486, 5.811, 5.435], [2.713, 0.185, 11.405], [10.135, 7.896, 11.368], [5.612, 6.841, 7.432], [10.018, 4.666, 8.694], [7.52, 2.156, 13.527], [6.816, 4.099, 11.659], [2.063, 1.444, 8.055], [8.644, 9.502, 10.656], [3.98, 1.221, 6.106], [5.26, 0.381, 6.677], [0.76, 6.857, 7.75], [5.217, 0.581, 8.278], [10.128, 4.132, 6.188], [8.543, 2.496, 7.411], [6.962, 6.324, 8.23], [1.515, 7.2, 6.344], [6.756, 0.891, 6.272], [4.861, 9.972, 9.386], [0.674, 6.672, 11.485], [9.872, 1.71, 11.193], [7.105, 2.544, 11.995], [9.312, 0.175, 6.11], [10.038, 0.388, 12.148], [8.104, 9.281, 13.11], [10.385, 5.498, 12.293], [3.102, 7.544, 6.558], [2.109, 8.38, 14.947], [2.996, 1.756, 11.666], [2.438, 9.906, 12.775], [6.249, 9.377, 10.012], [0.68, 4.149, 12.808], [1.673, 10.405, 10.227], [10.332, 1.557, 9.637], [6.354, 5.574, 9.553], [4.356, 2.619, 11.716], [1.259, 4.335, 6.148], [4.125, 8.691, 8.693], [1.275, 6.014, 10.087], [7.865, 5.227, 7.365], [2.407, 1.551, 6.425], [0.019, 8.981, 13.608], [9.433, 9.233, 12.12], [0.943, 5.465, 8.571], [9.067, 4.085, 7.443], [7.764, 9.181, 9.398], [5.712, 1.663, 11.797], [0.387, 9.993, 7.974], [6.826, 2.81, 14.934], [0.289, 3.798, 14.294], [1.448, 0.438, 5.729], [8.288, 2.043, 11.055], [3.905, 5.913, 14.232], [7.754, 7.709, 8.663], [0.24, 2.909, 11.817], [8.077, 10.421, 8.429], [5.63, 4.824, 10.778], [3.733, 5.101, 12.895], [0.643, 8.482, 5.792], [5.111, 9.277, 6.353], [0.287, 9.986, 6.351], [4.492, 8.036, 7.236], [2.027, 2.975, 5.691], [0.948, 0.635, 8.975], [1.867, 4.512, 7.651], [2.23, 4.615, 12.475], [8.593, 9.685, 22.027], [9.028, 4.408, 17.804], [4.712, 9.678, 23.513], [6.515, 4.446, 17.748], [10.314, 0.907, 19.47], [1.257, 0.918, 17.861], [6.485, 0.855, 17.819], [2.468, 5.987, 18.141], [5.441, 8.795, 14.687], [5.088, 8.021, 19.148], [0.758, 0.923, 23.124], [2.433, 9.756, 18.272], [7.478, 0.936, 21.743], [9.175, 7.976, 18.049], [6.601, 7.988, 17.618], [6.009, 0.931, 23.137], [7.774, 6.212, 18.047], [3.35, 6.169, 22.032], [3.636, 2.588, 19.962], [1.903, 9.671, 23.551], [8.881, 6.115, 19.832], [4.712, 6.172, 23.514], [6.175, 6.271, 19.445], [1.904, 6.168, 23.551], [0.95, 9.665, 19.716], [7.157, 6.184, 23.565], [1.907, 2.67, 23.55], [3.659, 6.233, 19.752], [4.762, 4.428, 21.549], [0.76, 7.922, 23.128], [4.758, 0.926, 21.552], [0.759, 4.421, 23.127], [2.39, 2.621, 18.383], [1.275, 4.326, 17.834], [4.715, 2.68, 23.506], [8.349, 6.6, 16.031], [7.704, 2.636, 18.098], [10.459, 7.88, 19.529], [9.014, 0.958, 17.983], [5.106, 0.917, 19.441], [3.785, 4.125, 17.957], [10.281, 4.414, 19.414], [10.005, 0.935, 21.54], [6.18, 2.677, 19.563], [10.009, 7.93, 21.544], [4.762, 7.921, 21.555], [9.962, 9.685, 23.498], [6.009, 4.431, 23.139], [8.595, 6.184, 22.032], [3.846, 6.431, 16.854], [7.48, 7.933, 21.747], [7.158, 2.682, 23.559], [7.155, 9.682, 23.556], [8.914, 9.729, 19.908], [5.164, 4.468, 19.399], [6.204, 9.625, 19.602], [2.231, 0.921, 21.736], [9.963, 6.179, 23.505], [8.867, 2.725, 19.844], [8.593, 2.685, 22.028], [3.348, 9.672, 22.034], [1.45, 7.905, 17.856], [7.825, 9.714, 18.14], [3.63, 9.688, 19.897], [10.007, 4.433, 21.543], [2.236, 7.92, 21.742], [7.48, 4.438, 21.748], [2.232, 4.42, 21.737], [0.912, 2.666, 19.756], [9.966, 2.681, 23.5], [6.011, 7.928, 23.141], [3.348, 2.673, 22.029], [5.061, 0.132, 16.145], [4.621, 3.566, 10.399], [3.748, 1.032, 17.89], [3.889, 7.619, 15.331], [5.42, 2.177, 15.336], [0.927, 6.11, 19.659], [8.99, 0.542, 14.544], [9.061, 4.55, 15.42], [4.401, 3.572, 13.025], [8.3, 9.589, 16.086], [5.982, 9.406, 12.541], [6.822, 4.392, 14.789], [7.1, 8.1, 15.545], [4.1, 8.906, 17.52], [4.837, 4.593, 15.902], [10.18, 8.089, 15.986]]}, "structure_after_r2SCAN": {"cell_angstrom": [10.5, 10.5, 29.0], "elements": "Si O O O O Si O Si O O O O O O O O Si O O O O Si Si O Si Si Si Si O O O O O O O O O Si O O O Si Si O O O Si O Si Si Si Si O O Si O O O O O O O Si Si O O Si Si O Si O O Hf O O O Hf O O Hf O Hf Hf Hf O O O Hf Hf Hf O O O O O O O O O O O Hf O Hf Hf O O O Hf Hf O Hf O Hf O O O O O Hf Hf O O O O O Hf O O O O Hf Hf O Hf O O O O O O O Hf Hf Ca O O Mg O O Ca Ca O O Ca O Mg O Ca Ca", "tags": "1111100110011010000000000111011101111111110010011001101101101011000000012121111111212112121212121221222211211111112122222122211122122111222212221111111111111111", "positions_angstrom": [[1.854, 8.645, 13.32], [4.66, 5.793, 11.558], [8.581, 2.95, 15.841], [2.009, 7.39, 12.27], [4.214, 10.358, 10.775], [8.188, 0.898, 7.084], [1.486, 5.811, 5.435], [2.793, 0.302, 11.386], [10.166, 7.866, 11.36], [5.612, 6.841, 7.432], [10.018, 4.666, 8.694], [7.839, 2.377, 13.486], [6.886, 4.174, 11.631], [2.063, 1.444, 8.055], [8.585, 9.46, 10.761], [3.98, 1.221, 6.106], [5.26, 0.381, 6.677], [0.76, 6.857, 7.75], [5.217, 0.581, 8.278], [10.128, 4.132, 6.188], [8.543, 2.496, 7.411], [6.962, 6.324, 8.23], [1.515, 7.2, 6.344], [6.756, 0.891, 6.272], [4.861, 9.972, 9.386], [0.737, 6.669, 11.496], [9.859, 1.727, 11.113], [7.219, 2.648, 12.009], [9.312, 0.175, 6.11], [10.022, 0.442, 12.116], [8.291, 9.08, 13.239], [10.529, 5.517, 12.45], [3.102, 7.544, 6.558], [2.416, 8.453, 14.792], [3.068, 1.848, 11.746], [2.611, 9.961, 12.708], [6.251, 9.368, 9.977], [0.79, 4.059, 12.729], [1.702, 10.5, 10.256], [10.272, 1.526, 9.553], [6.374, 5.551, 9.515], [4.463, 2.656, 11.787], [1.259, 4.335, 6.148], [4.125, 8.691, 8.693], [1.266, 5.958, 10.098], [7.865, 5.227, 7.365], [2.407, 1.551, 6.425], [0.282, 9.038, 13.476], [9.522, 9.204, 12.201], [0.943, 5.465, 8.571], [9.067, 4.085, 7.443], [7.783, 9.178, 9.424], [5.832, 1.72, 11.96], [0.387, 9.993, 7.974], [7.302, 3.238, 14.857], [0.371, 3.395, 14.13], [1.448, 0.438, 5.729], [8.283, 2.073, 10.964], [4.073, 6.097, 14.101], [7.754, 7.709, 8.663], [0.28, 2.972, 11.587], [8.077, 10.421, 8.429], [5.665, 4.819, 10.742], [3.81, 5.174, 12.856], [0.643, 8.482, 5.792], [5.111, 9.277, 6.353], [0.287, 9.986, 6.351], [4.492, 8.036, 7.236], [2.027, 2.975, 5.691], [0.948, 0.635, 8.975], [1.867, 4.512, 7.651], [2.317, 4.595, 12.488], [9.358, 10.219, 21.868], [9.712, 4.942, 17.608], [5.477, 10.212, 23.355], [7.193, 4.984, 17.576], [11.021, 1.443, 19.295], [1.952, 1.436, 17.694], [7.182, 1.386, 17.685], [3.168, 6.52, 18.0], [5.846, 9.193, 14.534], [5.813, 8.566, 19.032], [1.523, 1.458, 22.966], [3.14, 10.28, 18.164], [8.243, 1.47, 21.585], [9.851, 8.492, 17.899], [7.286, 8.545, 17.49], [6.774, 1.465, 22.979], [8.443, 6.775, 17.882], [4.115, 6.703, 21.874], [4.367, 3.113, 19.796], [2.668, 10.205, 23.393], [9.607, 6.642, 19.657], [5.477, 6.707, 23.356], [6.904, 6.802, 19.3], [2.669, 6.703, 23.393], [1.669, 10.205, 19.593], [7.922, 6.719, 23.407], [2.672, 3.204, 23.392], [4.396, 6.776, 19.587], [5.527, 4.963, 21.391], [1.525, 8.456, 22.97], [5.523, 1.46, 21.394], [1.524, 4.956, 22.969], [3.099, 3.144, 18.23], [1.972, 4.861, 17.66], [5.48, 3.215, 23.348], [8.946, 7.127, 15.83], [8.395, 3.182, 17.977], [11.177, 8.406, 19.366], [9.722, 1.506, 17.782], [5.823, 1.456, 19.299], [4.471, 4.666, 17.831], [10.987, 4.953, 19.231], [10.77, 1.47, 21.382], [6.908, 3.224, 19.423], [10.774, 8.464, 21.386], [5.527, 8.455, 21.396], [10.727, 10.219, 23.34], [6.774, 4.965, 22.981], [9.36, 6.719, 21.874], [4.475, 6.921, 16.628], [8.245, 8.467, 21.589], [7.923, 3.217, 23.401], [7.92, 10.217, 23.398], [9.648, 10.27, 19.728], [5.878, 5.013, 19.246], [6.934, 10.177, 19.471], [2.996, 1.456, 21.578], [10.728, 6.714, 23.347], [9.604, 3.256, 19.677], [9.358, 3.22, 21.87], [4.113, 10.206, 21.876], [2.135, 8.442, 17.732], [8.506, 10.237, 17.991], [4.373, 10.231, 19.77], [10.772, 4.967, 21.385], [3.001, 8.454, 21.584], [8.245, 4.972, 21.59], [2.997, 4.955, 21.579], [1.636, 3.2, 19.585], [10.731, 3.215, 23.342], [6.776, 8.463, 22.983], [4.113, 3.207, 21.871], [5.745, 0.524, 16.065], [4.732, 3.494, 10.402], [4.441, 1.528, 17.756], [4.336, 7.975, 15.068], [5.91, 2.674, 15.36], [1.644, 6.636, 19.509], [9.726, 1.35, 14.669], [9.517, 5.068, 15.2], [4.513, 3.668, 13.041], [8.935, 10.155, 15.92], [6.322, 9.623, 12.403], [7.326, 4.796, 14.532], [7.825, 8.679, 15.059], [4.761, 9.386, 17.427], [5.397, 5.076, 15.764], [10.765, 8.561, 15.888]]}, "run_times": ["melt and quench of 2 cells with the learned potential PET-MAD, 64 runs (160 atoms): 1,933 to 5,438 s each on 4 vCPUs (AMD EPYC, Intel Xeon).", "r²SCAN relaxation, 127 runs (160 atoms): 93 to 488 s each on 16 vCPUs (AMD EPYC, Intel Xeon).", "HSE06 single point, 4 runs (160 atoms): 426 to 916 s each on 16 vCPUs (AMD EPYC, Intel Xeon)."]}